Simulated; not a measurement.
{"formula": "Co13Zn3", "space_group": "Amm2", "property": "magnetocrystalline anisotropy and orbital moments", "method": {"name": "r²SCAN with spin–orbit coupling, in the projected form, by second variation, summed by tetrahedra, without the spins' canting", "program": "dft", "known_error": "On 20 ferromagnetic metals in our tests, given their measured structures and orders, it had the measured easy direction for 16 and the anisotropy constant within a factor of two for 10, but another order can reverse its sign. r²SCAN has no unique form for spins that can tilt. On 60 random magnets with small cells, in the DFT code but with smearing, older PAW data and coarser k-meshes, the spin–orbit part in its multicollinear form, which we trust less, differed from the projected form's by a median of 21%, and had the other sign for 6."}, "notes": ["The anisotropy field is 2K/M, the magnetic hardness is √(K/μ₀M²), and the bound on the energy product is for a coercivity as large as that field.", "The anisotropy is for 0 K, and includes the dipolar energy. We haven't tested the orbital moments against measurements.", "An element's sites are numbered as they come in the structure.", "The remaining notes are on the crystal's structure and ground state.", "r²SCAN puts the magnetic metals Cr, Fe and Co too low in energy beside many of their compounds, so one that has been made can seem unstable, most of all where that element is among its competing phases.", "r²SCAN can give a metal moments that are too large, or that the real one lacks, and can choose the wrong order."], "caution": "The crystal's structure or ground state is in some doubt; see the notes after the results.", "values": {"anisotropy_constant_MJ_per_m3": 0.43, "anisotropy_energy_meV_per_magnetic_atom": 0.037, "easy_axis": "b", "hard_axis": "a", "direction_is_clear_of_the_k_point_error": true, "anisotropy_field_T": 0.68, "magnetic_hardness_parameter": 0.47, "bound_on_the_energy_product_kJ_per_m3": 483, "spin_magnetisation_T": 1.57, "orbital_moments_μB": {"spins along b": {"Co1": 0.071, "Co2": 0.087, "Co3": 0.071, "Co4": 0.078, "Co5": 0.075, "Co6": 0.076, "Co7": 0.074}, "spins along c": {"Co1": 0.076, "Co2": 0.087, "Co3": 0.075, "Co4": 0.077, "Co5": 0.072, "Co6": 0.069, "Co7": 0.07}}}, "structure": {"cell": {"a": 5.68, "b": 8.008, "c": 8.011}, "sites": [["Co", "2a", 0, 0, 0.0183], ["Co", "2a", 0, 0, 0.5], ["Co", "2b", 0.5, 0, 0.5016], ["Co", "4c", 0.2482, 0, 0.2623], ["Co", "4d", 0, 0.2415, 0.2595], ["Co", "4e", 0.5, 0.2403, 0.258], ["Co", "8f", 0.2455, 0.2452, 0.5102], ["Zn", "2b", 0.5, 0, 1.0106], ["Zn", "4c", 0.2461, 0, 0.7565]], "relaxed_in": "r²SCAN", "starting_structure": "a calculated one from the Alexandria database"}, "ground_state": {"method": "r²SCAN", "program": "dft", "energy_above_hull_meV_per_atom": 31, "magnetic_order": "ferromagnetic"}, "notes_on_the_results": {"notes": ["Spin–orbit coupling is added to the collinear state by second variation. In r²SCAN the spin moments within atomic spheres are Co1 1.95, Co2 1.98, Co3 1.97, Co4 2.08, Co5 1.96, Co6 1.97, Co7 2.04, Zn1 −0.04, Zn2 −0.04 μB.", "The easiest direction is b. Spins along c cost 0.0373 meV per magnetic atom more, and along a, the hardest, 0.0454. The barrier between the first two is K = 0.43 MJ/m³, to within about 0.05 from the k-points and how they are summed.", "In meV per magnetic atom, the energy along c less that along b is made of +0.042 from spin–orbit coupling in second variation with smearing, −0.002 from removing the smearing and −0.003 from the dipolar fields between the atoms (without a sample's shape). Half the change in each element's spin–orbit energy is Co +0.041, Zn +0.001. That splits what two elements cause together equally between them, and would add up to the first part if second order were exact.", "Orbital moments are means over a site's atoms, projected on orthogonalised (Löwdin) atomic orbitals, in second variation, and positive where parallel to the atom's spin.", "The dipolar part is summed over the spin density of the run without spin–orbit coupling. It leaves out each atom's field on itself, taking an atom to be all the points that lie nearest to it.", "In its projected form, r²SCAN sees the spin density only along the direction that is being tested, so a tilt of the spins away from that direction has no exchange field. Symmetry lets the spins cant when they lie along some of these directions. The projected form leaves out the energy of that canting, which can exceed the whole anisotropy, and reverse its sign.", "The finest k-mesh has 2,000 points. The directions' energies are summed on it by tetrahedra, which have no smearing but converge more slowly with the k-mesh. The density, the spin and orbital moments and the elements' shares have a Gaussian smearing of 0.1 eV. The PAW data and the cutoff, of 561 eV, are the defaults of the DFT code.", "The remaining notes are on the crystal's structure and ground state.", "The crystal's relaxation moved far from the starting structure."]}, "run_times": {"this_property": ["r²SCAN single point (16 atoms, 250 k-points, spin-polarised): 3.6 min on 8 vCPUs (Intel Xeon).", "NumPy and SciPy, dipolar sum over the spin density: 9 s on 8 vCPUs (Intel Xeon).", "r²SCAN single point with force-theorem magnetic anisotropy, continued from the converged state (16 atoms, 250 k-points, 2,000-point k-mesh for the non-self-consistent bands, spin-polarised): 14 min on 8 vCPUs (Intel Xeon).", "Together these used 2.3 vCPU-hours."]}}